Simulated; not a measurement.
{"formula": "Sr3RhP2", "space_group": "Pnma", "property": "orbital make-up of the electronic states", "method": {"name": "r²SCAN+rVV10, with Löwdin's projections of the states", "program": "our DFT code", "known_error": "In our tests on 61 crystals, our DFT code and VASP agreed within 0.05 eV on a centre and 1 point on a share nine times in ten, but another choice of orbitals often changes a share by 10 to 60% of itself, and typically moves a centre by 0.1 eV, or by 0.3 for an early metal's d and 0.7 for a metal's p."}, "notes": ["Our DFT code projects the states on free atoms' orbitals, made orthogonal by Löwdin's method, and our own script averages over energy, so counts and shares are approximate.", "A shell's centre is the mean energy of the middle 80% of its filled states, over all its element's atoms, and its marks are the means around their 10% and 90% points. Its count includes its share of the bonds, so a formally empty shell has one too.", "Energies are from the Fermi level, and states are counted down to −12 eV, or −17 for P 3p. A shell may have gaps between its marks, so its centre is a mean and needn't be a level. Weight in a distant band can pull a mark far out, and the centre too.", "Densities of states are of both spins, and are converged to about 5%, except beside narrow peaks and in dips. Those at the Fermi level are averaged over about 0.1 eV, so beside a steep edge they take in its tail.", "The rest of the states lies in shells that aren't named, such as most elements' outer s, or in no orbital, as between the atoms. Most metals' empty p shells aren't projected on, so their neighbours' counts and shares take in part of that weight.", "The empty d shell of Sr is projected on for the shares, and not for the counts.", "The d shell of Sr is wide enough to take in part of the neighbours' states, so its weight at the Fermi level can be too high."], "values": {"filled_shells": {"Rh 4d": {"electrons_per_atom": 8.7, "centre_eV": -2.19, "lower_mark_eV": -3.9, "upper_mark_eV": -0.7}, "P 3p": {"electrons_per_atom": 4.5, "centre_eV": -2.61, "lower_mark_eV": -4.0, "upper_mark_eV": -0.7}}, "states_at_the_fermi_level_per_eV_per_atom": 0.37, "mean_states_per_eV_per_atom_in_ranges_from_the_fermi_level": {"−1.5 to 0 eV": 0.64, "−0.3 to 0 eV": 0.4, "0 to 0.3 eV": 0.32, "0 to 1.5 eV": 0.43}, "shares_at_the_fermi_level_percent": {"Rh 4d": 37, "P 3p": 28, "Sr 4d": 25, "the rest": 10}, "states_at_the_fermi_level_per_eV_per_atom_of_its_element": {"Sr 4d": 0.19, "Rh 4d": 0.81, "P 3p": 0.31}}, "structure": {"cell": {"a": 11.822, "b": 4.242, "c": 12.234}, "sites": [["Sr", "4c", 0.0634, 0.25, 0.1199], ["Sr", "4c", 0.2025, 0.25, 0.8006], ["Sr", "4c", 0.3815, 0.25, 0.0508], ["Rh", "4c", 0.1266, 0.25, 0.3589], ["P", "4c", 0.2995, 0.25, 0.4795], ["P", "4c", 0.4665, 0.25, 0.8129]], "relaxed_in": "r²SCAN+rVV10", "starting_structure": "a calculated one from the Alexandria database"}, "ground_state": {"method": "r²SCAN+rVV10", "program": "our DFT code", "energy_above_hull_meV_per_atom": 82, "magnetic_order": "none"}, "notes_on_the_results": {"notes": ["Within 1.5 eV of the Fermi level the density of states, per eV and atom and averaged over about 0.1 eV, is highest (0.97) at the lower end of that range. Within 1.5 eV of the Fermi level it is lowest (0.15) at +1.15 eV."]}, "run_times": {"this_property": ["Our DFT code, r²SCAN+rVV10 single point with density of states, 2 runs (24 atoms, 81 k-points, 576-point k-mesh for the density of states): 3.0 to 5.1 min each on 16 vCPUs (Intel Xeon).", "Of these, the runs added for the analysis of the shells (methods run: r²SCAN+rVV10) used 82 vCPU-minutes.", "Of these, the runs added for the analysis of the Fermi level (methods run: r²SCAN+rVV10) used 48 vCPU-minutes.", "A calculation may also rest on runs that weren't added for it."]}}